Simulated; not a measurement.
{"formula": "MgSc2Se4", "space_group": "Fd-3m", "property": "Seebeck coefficient against doping and temperature", "of": {"carriers": "electrons"}, "method": {"name": "Boltzmann equation at a constant relaxation time, on HSE06's bands with spin–orbit coupling, as our own script fitted them to its levels and r²SCAN's", "program": "The DFT code and BoltzTraP2 26.3.1"}, "notes": ["BoltzTraP2 interpolated the bands from 35 k-points that symmetry leaves distinct, and misses further points near the edges by about 1 meV.", "Each mass is that of one parabolic band with as many electrons and the same conductivity or Seebeck coefficient.", "While one sign of carrier conducts, the coefficient depends on how the relaxation time changes with energy, and not on its length. The second set of values has scattering in proportion to the density of states, which in doped crystals missed measurements by more, nearly always falling short, and sometimes had the wrong sign.", "Doping only moves the Fermi level in the static crystal's bands, which is crude at 10²¹ per cm³. Phonon drag and polarons are left out, and whether the crystal can be so doped or so heated isn't calculated.", "The remaining notes are on the crystal's structure and ground state.", "The gap in r²SCAN is typically 20 to 30% too narrow, by our tests."], "caution": "Some of these results are doubtful; see the notes after them.", "values": {"net_doping_per_cm3": [1e+18, 1e+19, 1e+20, 1e+21], "seebeck_coefficient_microvolt_per_K": {"300 K": [-390, -201, -66, -42], "600 K": [-490, -296, -135, -79], "900 K": [-569, -373, -202, -109]}, "seebeck_coefficient_with_scattering_by_density_of_states_microvolt_per_K": {"300 K": [-334, -151, -29, -13], "600 K": [-424, -230, -66, -17], "900 K": [-480, -284, -105, -23]}, "conductivity_over_relaxation_time_1e18_per_ohm_m_s": {"300 K": [0.059, 0.57, 4.9, 35], "600 K": [0.052, 0.51, 4.6, 35], "900 K": [0.046, 0.46, 4.2, 34]}, "undoped_seebeck_coefficient_microvolt_per_K": {"900 K": -199}, "undoped_seebeck_coefficient_with_scattering_by_density_of_states_microvolt_per_K": {"900 K": -736}, "undoped_conductivity_over_relaxation_time_1e18_per_ohm_m_s": {"900 K": 3.9e-05}, "undoped_carriers_of_each_sign_per_cm3": {"900 K": 510000000000000.0}, "fermi_level_above_the_conduction_band_bottom_eV": {"300 K": [-0.05, 0.02, 0.15, 0.45], "600 K": [-0.16, -0.04, 0.13, 0.44], "900 K": [-0.3, -0.12, 0.09, 0.42]}, "conductivity_mass_in_electron_masses": {"300 K": [0.48, 0.49, 0.58, 0.8], "600 K": [0.54, 0.55, 0.62, 0.81], "900 K": [0.61, 0.61, 0.66, 0.83]}, "seebeck_mass_in_electron_masses": {"300 K": [0.45, 0.45, 0.49, 1.4], "600 K": [0.49, 0.49, 0.57, 1.4], "900 K": [0.6, 0.61, 0.7, 1.3]}, "highest_power_factor_over_relaxation_time_1e10_W_per_m_K2_s": {"300 K": 6.2, "600 K": 22, "900 K": 40}, "doping_at_that_power_factor_per_cm3": {"300 K": 1e+21, "600 K": 1e+21, "900 K": 1e+21}, "seebeck_coefficient_at_that_power_factor_microvolt_per_K": {"300 K": -42, "600 K": -79, "900 K": -109}, "with_a_coefficient_of_at_least_100_microvolt_per_K": {"highest_power_factor_over_relaxation_time_1e10_W_per_m_K2_s": {"300 K": 2.6, "600 K": 12}, "doping_at_that_power_factor_per_cm3": {"300 K": 3e+19, "600 K": 3e+20}, "seebeck_coefficient_at_that_power_factor_microvolt_per_K": {"300 K": -136, "600 K": -100}}, "gap_of_these_bands_eV": 1.88}, "structure": {"origin_choice": 2, "cell": {"a": 11.176}, "sites": [["Mg", "8a", 0.125, 0.125, 0.125], ["Sc", "16d", 0.5, 0.5, 0.5], ["Se", "32e", 0.2575, 0.2575, 0.2575]], "relaxed_in": "r²SCAN", "starting_structure": "a calculated one from the Materials Project"}, "ground_state": {"method": "r²SCAN", "program": "dft", "energy_above_hull_meV_per_atom": 0, "magnetic_order": "none"}, "notes_on_the_results": {"notes": ["The bands are r²SCAN's, corrected by a fit to HSE06's own levels at 33 k-points. Near the edges the fit misses a point that is left out of it by about 1 meV, on average.", "The bands have a gap of 1.88 eV, against a gap of 1.40 eV in r²SCAN with spin–orbit coupling.", "Within 0.3 eV of their bottom, the conduction bands have minima at Γ (one valley).", "The undoped values hang on the gap, and the coefficient above all on the assumption that electrons and holes have the same relaxation time. At 900 K they hold only for a perfect crystal, since a real one's defects can outnumber so few carriers. At 900 K the coefficient can be tens of μV/K off, since the sums count no state over 18 kT from the Fermi level. At 300 and 600 K the gap is too wide for the sums to give them.", "The highest power factor is sought among the dopings of 10¹⁷ to 10²¹ per cm³ that give the coefficient the carriers' own sign, and leave the Fermi level within 0.5 eV of the gap. At 300, 600 and 900 K it is still rising at one of those limits. At 300 and 600 K its coefficient is under 100 μV/K in size, so the carriers' own conduction of heat would leave a poor thermoelectric.", "The remaining notes are on the crystal's structure and ground state.", "Learned potentials relaxed some other structures of this formula and put them higher, and DFT didn't calculate them, so one may still be lower."], "on_the_method": {"known_error": "In our only tests with gaps over 1 eV in r²SCAN, on three oxides and TiCoSb, whose gaps reach 2.2 eV, it fell short of all 14 measured coefficients, typically by a third."}}, "run_times": {"this_property": ["r²SCAN+SOC single point with band energies, 3 runs (14 atoms, 3×3×3 k-mesh): from 7 s (bands at 10 k-points) to 32 s (bands at 43 k-points) on 16 vCPUs (AMD EPYC), summing to 52 s.", "r²SCAN+SOC single point with band energies (14 atoms, 3×3×3 k-mesh, bands at 3 k-points): 33 s on 4 vCPUs (AMD EPYC).", "Gaussian-process model of a hybrid's correction to the bands, 3 runs: 1 s each on 4 vCPUs (AMD EPYC), summing to 3 s.", "HSE06+SOC single point with band energies, 4 runs (14 atoms, 16 k-points, light settings): from 1.8 min (bands at 6 k-points) to 2.3 min (bands at 9 k-points) on 32 vCPUs (AMD EPYC), summing to 8.3 min.", "BoltzTraP2, band interpolation and Boltzmann transport (14 atoms, 9 bands, 35 irreducible k-points): 3 s on 4 vCPUs (AMD EPYC).", "BoltzTraP2, band interpolation and search for valleys (14 atoms, 9 bands, 35 irreducible k-points): 2 s on 4 vCPUs (AMD EPYC).", "Together these used 4.7 vCPU-hours."]}}